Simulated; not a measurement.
{"formula": "Nd3S4", "space_group": "I-43d", "property": "surface energy and work function", "of": {"face": "(1 0 0)", "terminations": ["half a plane of S, with Nd at 0.44 Å beneath it as cut", "half a plane of S, with 2 Nd at 0.63 Å beneath it as cut"]}, "method": {"name": "r²SCAN on a slab", "program": "our DFT code", "known_error": "In our r²SCAN tests, work functions were 0.2 eV too low on average and up to 0.7 (37 faces of 16 crystals), and five elements' mean surface energies within 21% of measurement; compounds' are untested."}, "notes": ["The surface stress is rough: in our test on one face of a metal, it went from 0.8 to 1.9 N/m with the mesh and the thickness.", "The cut leaves half of one plane on each side, and a face that ends in a whole plane can have very different values.", "The cut breaks 21.7 Nd–S (2.89 to 3.06 Å) bonds per nm², for the two new faces together.", "The slab's two sides differ, so its energy and stress are their means, and any pair of numbers is in the order of the terminations.", "The slab is bare and stoichiometric. A learned potential (PET-OMat) chose its cut and starting positions, from which r²SCAN relaxed it, with its middle held. A reconstruction may have been missed, and no other thickness was tried.", "The remaining notes are on the crystal's structure and ground state.", "Nd is calculated as trivalent, with its 4f electrons held in the core, so their moment and levels are left out. Its PAW file is pslibrary's, regenerated with an added f projector that was set by agreement with VASP."], "caution": "Some of these results are doubtful; see the notes after them.", "structure": {"cell": {"a": 8.588}, "sites": [["Nd", "12a", 0.375, 0, 0.25], ["S", "16c", 0.0739, 0.0739, 0.0739]], "relaxed_in": "r²SCAN", "starting_structure": "a calculated one from the Materials Project", "slab": {"atoms": 42, "thickness_A": 12.9, "surface_cell": {"a": 8.59, "b": 8.59, "gamma": 90.0}}}, "values": {"mean_surface_energy_J_per_m2": 0.72, "work_function_eV": [2.87, 2.56], "mean_tensile_surface_stress_averaged_over_directions_N_per_m": 0.7, "outer_atoms_move_out_from_slab_middle_A": [{"S": -0.13}, {"S": -0.37}]}, "ground_state": {"method": "r²SCAN", "program": "our DFT code", "energy_above_hull_meV_per_atom": 39, "magnetic_order_without_4f_moments": "none"}, "notes_on_the_results": {"notes": ["Relaxing forms new Nd–S bonds of 3.07 Å in place of severed ones.", "It moves S atoms by up to 1.7 Å, so the values are of a face that has rearranged, and may no longer end as it was cut.", "Another cut of this face gives 0.82 J/m², as the mean of its two sides.", "Another cut of this face gives 0.82 J/m².", "The remaining notes are on the crystal's structure and ground state.", "Learned potentials relaxed some other structures of this formula and put them higher, and DFT didn't calculate them, so one may still be lower."]}, "run_times": {"this_property": ["The learned potential PET-OMat, first guess at the structure, which DFT may not use (14 atoms): 9 s on 4 vCPUs (Intel Xeon).", "The learned potential PET-OMat, screening and relaxations of candidate slabs, 3 runs (at most 112 atoms): from 53 s (1 face) to 3.2 min (9 faces) on 16 vCPUs, summing to 5.1 min.", "Our DFT code, r²SCAN relaxation in a fixed cell, 7 runs (cell with vacuum): from 42 s (28 atoms, 25 k-points, 6 steps) to 5.1 min (42 atoms, 25 k-points, 8 steps) on 16 vCPUs, summing to 12 min.", "Our DFT code, r²SCAN single point, 10 runs: from 29 s (14 atoms, 784 k-points) to 4.0 min (42 atoms, 40 k-points, cell with vacuum) on 16 vCPUs, summing to 17 min.", "Our DFT code, r²SCAN single point (14 atoms, 704 k-points): 3.2 min on 4 vCPUs (Intel Xeon).", "Together these used 9.4 vCPU-hours.", "These runs were for 7 cuts of its faces together."]}}